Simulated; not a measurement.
{"defect": "a vacancy of S", "passivant": "NH", "place": "1.5 Å into the monolayer WS₂ from interface 1, monolayer WS₂ under amorphous HfO₂", "stack": "amorphous HfO₂ on monolayer WS₂", "series": ["the passivants of one S vacancy (at S7, a vacancy of S) in a stack of amorphous HfO₂ on monolayer WS₂, by the passivant", "NH, at the vacancy that S7 leaves in a stack of amorphous HfO₂ on monolayer MoS₂, and in stacks of the same bonding, by the sheet's metal"], "model": "The clean cell has 198 atoms and is 12.7 × 11.0 Å in the plane. It repeats 6 Å of monolayer WS₂ and 13 Å of amorphous HfO₂, with no vacuum. The periodic stack alternates unstrained monolayer WS₂ with amorphous HfO₂, whose outermost O atoms are 11 Å apart, across van der Waals gaps. One S atom has a weak bond of 2.9 Å to an exposed Hf. The oxide's faces have 2.9 hydroxyl groups per nm². The oxide was melted and quenched alone, between flat walls, on the learned potential NEP89, and then annealed on the learned potential PET-MAD, while a restraint kept the film from polarising along the normal. This one was chosen from 8 that r²SCAN+rVV10 relaxed, by their energies, gaps, built-in fields and odd coordinations. It was made with Mo, of which W then replaced all. r²SCAN+rVV10 aged it by keeping whichever of 294 local disturbances lowered it without ordering the glass further, and relaxed its atoms and its period. It is one model of many possible local structures.", "method": "Plane-wave PAW DFT in our DFT code, with waves that fade out about a cutoff of 510 eV and end at 561, the one k-point (¼, ¼, ¼) and 0.01 eV of Gaussian smearing. The meta-GGA r²SCAN and the screened hybrid HSE06 each relaxed all the atoms, at a fixed lattice. In this stack r²SCAN has rVV10 and HSE06 has D3(BJ), and the others have no dispersion. In the model that corrects for periodic images, the sheet has its bulk crystal's permittivities over one layer's spacing, and a further 0.6 Å of vacuum, with smoothed edges, parts it from the insulator on each side. That width was fitted to the far atoms' potentials in 58 charged states of such stacks with glasses, and in five with h-BN. The learned potential PET-MAD, which knows no charge, relaxed 48 starts of the bare defect and 90 with the passivant, and proposed their forms. Rough neutral single points, and then the relaxed states' orbitals, suggested which charges could be stable with the Fermi level between about -0.3 and 2.3 eV on HSE06's scale below. No charge past ±4 was tried, nor past ±2 in a cell that differs from the clean one only by an O atom or an added H. r²SCAN relaxed the likeliest forms, and any that were built by rule, with the charge +2, +1, 0, −1, −2, −3 or −4 when bare and +2, +1, 0, −1 or −2 with the passivant. In each charge that the bare defect or the passivated one held, it also relaxed any new form among the lowest two that another learned potential found from those forms and 32 or more distortions. For the bare and the passivated defect that search had two rounds, whose starts and forms are counted together, repeats included. The second had more and other distortions, and handed up to twice as many forms to r²SCAN. Where the sheet had slid so far as to carry the defect to another site, a further start had it put back. HSE06 relaxed the lowest of them, and further starts. Each charge's lowest state was then solved again with a free spin and a search for lower electronic states. A charge counts only if it stays at the defect, and its periodic images are removed by this study's own solution of Komsa and Pasquarello's model for layered dielectrics. The single points are only of the charges that HSE06 holds. So small a cell can't show a shallow level. A layer's band edges are calculated apart, in the same functional on a k-mesh, and lined up by the potential at its inner atoms. They are the bulk material's, and lack a thin layer's confinement, though a monolayer's are those of the lone sheet. A crystal's have r²SCAN's shift from spin–orbit coupling, which nothing else has, and a glass's lie in the tails of its bands. No energy has vibrations or temperature.", "known_errors": "Against 10 measured activation energies of H₂'s reaction with dangling bonds and of the H's loss, with zero-point terms, HSE06 was 0.35 eV off on average (16% of their size). That missed our marks, but beat predicting no change between like cases. The others' mean misses were: HISS 0.36 eV (17%), r²SCAN 0.39 eV (18%). At the Si and Ge of a channel, its barriers counted from H₂ in the gas were on average 0.33 eV too low (21%), and its energies to free an H atom 0.48 eV too high (18%). Some of the measured barriers count from H₂ dissolved in the oxide, which could move that first error by 0.1 eV (6%) either way. Those are all in Si, SiGe, SiC or SiO₂, and no other material's, passivant's or step's energy was checked. r²SCAN's anharmonic X–H stretches were on average 2.6% from 12 measured ones, some of them on free surfaces. That failed our check, as it did no better between like cases than predicting no change. Against 10 measured levels of dangling bonds at Si and SiC under SiO₂, HSE06 was 0.58 eV off on average (28% of the gap). That failed our check, as it did no better between like cases than predicting no change. On Si its +1/0 levels were on average 0.31 eV too low (28%), and its 0/−1 levels 0.13 eV too high (12%). On SiC those of a C adatom over a second-layer C, which may not be the measured centre, were 2.01 eV too high (62%). Against 46 measured levels of main-group defects in bulk crystals, placed in the middle of such stacks' channels, HSE06 gave a value for 43, and was 0.13 eV off on average (7% of the gap). That missed our marks, but beat predicting no change between like cases. Against 24 measured levels of transition metals placed likewise, HSE06 was 0.18 eV off on average (13% of the gap). That passed our check. Against 9 measured levels in insulators, which are less surely assigned, HSE06 gave a value for 7, and was 0.54 eV off on average (8% of the insulator's calculated gap), mostly too low. That missed our marks, but beat predicting no change between like cases. Against 36 measured valence offsets at insulators, HSE06 was 0.73 eV off on average (36% of their size), mostly too low. That missed our marks, but beat predicting no change between like cases. HSE06's isotropic hyperfine couplings were a median of 22% from 9 measured ones. That missed our marks, but beat predicting no change between like cases. A 4×4 k-mesh moved r²SCAN's formation energies of seven defects by up to 0.03 eV (about 1%) in a stack on Si that is 12 Å wide, and a Si vacancy's by 0.18 eV (about 5%) in one of 11 Å. The search for forms had one round unless the method says two, and it can miss a lower one, above all in a glass. After one round, a harder search put some charge over 0.1 eV lower in r²SCAN in 18 of 70 random defects, by 0.55 eV on average (19% of those formation energies) and up to 1.3. After two, a third round did so in 8 of 50 others, by 0.47 eV on average (23% of those formation energies) and up to 1.0. A state with fewer than two unpaired electrons had our DFT code's light search for lower electronic states, and its standard one lowered none of 180 such states. In 139 defects, VASP's r²SCAN levels on the same structures differed by 0.02 eV on average (0.8% of the first layer's HSE06 gap). In 73 cases drawn at random, a wider search from another seed found a passivated form over 0.1 eV lower in r²SCAN for 21, by up to 3.44 eV (74% of its binding energy). In 69 cases, VASP's r²SCAN binding energy on the same structures differed by 0.03 eV on average (0.5%).", "notes": ["In HSE06's charge +2 the group has come apart, as H200 has left it.", "In HSE06's charge +1 the group has come apart, as H200 has left it.", "At a level outside the gap of monolayer WS₂, one of the two charges would in time give its carrier to those bands. It stays at the defect here, since this thin cell's gap is wider or its own atoms hold it.", "With the passivant: In r²SCAN charge 0 lies 0.11 eV lower, by its relaxation alone, once the defect has moved to a site nearby, which isn't counted here."], "conventions": "Edges, levels and orbitals count from each functional's own valence edge of monolayer WS₂, where that layer comes nearest to the bare defect. A built-in field makes that edge vary with depth, which moves any energy that changes the charge. A binding energy is what it takes to remove the passivant, and a reaction energy is negative where passivation gives energy off. An energy at an edge or at mid-gap has the Fermi level there in monolayer WS₂, and each defect in its lowest held charge. Atoms keep their numbers in the clean stack, added ones follow those, and z runs across the layers. Each near atom is at its periodic image nearest the defect, so a bond may cross the cell's edge. An IAO charge is an atom's charge in our DFT code's intrinsic atomic orbitals.", "band_edges_eV": {"HSE06": {"monolayer WS₂": {"valence": 0.0, "conduction": 2.07}, "amorphous HfO₂": {"valence": -1.26, "conduction": 4.3}}, "HISS": {"monolayer WS₂": {"valence": 0.0, "conduction": 2.15}, "amorphous HfO₂": {"valence": -1.71, "conduction": 4.65}}, "TASK": {"monolayer WS₂": {"valence": 0.0, "conduction": 1.78}, "amorphous HfO₂": {"valence": -0.72, "conduction": 4.6}}, "r²SCAN": {"monolayer WS₂": {"valence": 0.0, "conduction": 1.71}, "amorphous HfO₂": {"valence": -0.78, "conduction": 3.64}}}, "binding_energy_eV": {"against a free NH radical": {"with both in charge 0": {"HSE06": 6.96, "HISS": 6.6, "r²SCAN": 6.8}, "at the valence edge": {"HSE06": 7.14, "HISS": 6.83, "r²SCAN": 6.81}, "at mid-gap": {"HSE06": 6.96, "HISS": 6.6, "r²SCAN": 6.8}, "at the conduction edge": {"HSE06": 6.42, "HISS": 5.92, "r²SCAN": 6.43}}}, "reaction_energy_at_mid-gap_eV": {"exchanging atoms with N₂ molecules and H₂ molecules": {"HSE06": -3.49, "HISS": -3.3, "r²SCAN": -3.34}, "from NH₃, giving off H₂": {"HSE06": -2.37, "HISS": -2.07, "r²SCAN": -2.35}}, "effect on the gap of monolayer WS₂": {"bare, it has a deep level in the gap; with the passivant, it has a deep level in the gap": ["HSE06", "HISS", "TASK", "r²SCAN"]}, "lowest_held_charges_as_the_Fermi_level_rises_through_that_gap": {"bare": {"HSE06": ["0", "−1"], "HISS": ["0", "−1"], "TASK": ["0", "−1"], "r²SCAN": ["0", "−1"]}, "passivated": {"HSE06": ["+1", "0"], "HISS": ["+1", "0"], "TASK": ["+2", "+1", "0"], "r²SCAN": ["+1", "0"]}}, "charge_transition_levels_eV": {"bare": {"0/−1": {"HSE06": 1.53, "HISS": 1.48, "TASK": 1.54, "r²SCAN": 1.34}, "−1/−2": {"HSE06": 2.16, "HISS": 2.26, "TASK": 2.14, "r²SCAN": 1.92}}, "passivated": {"+2/+1": {"HSE06": -0.01, "HISS": -0.09, "TASK": 0.06, "r²SCAN": -0.07}, "+1/0": {"HSE06": 0.18, "HISS": 0.23, "TASK": 0.09, "r²SCAN": 0.01}}}, "agreement_of_the_functionals": {"spread_of_the_binding_energy_at_mid-gap": "0.36 eV, or 5% of HSE06's binding energy", "all_give_the_reaction_with_the_elements_one_sign": true}, "bare_at_mid-gap_in_HSE06": [{"charge": "0", "net_spin_moment_mu_B": 0, "atoms": [{"atom": "W20", "bonds_angstrom": {"S8": 2.369, "S11": 2.381, "S22": 2.386, "S21": 2.392, "S10": 2.395}, "iao_charge": 0.4, "iao_charge_in_the_clean_stack": 0.43}, {"atom": "W6", "bonds_angstrom": {"S8": 2.37, "S3": 2.384, "S28": 2.387, "S2": 2.391, "S27": 2.397}, "iao_charge": 0.4, "iao_charge_in_the_clean_stack": 0.43}, {"atom": "W17", "bonds_angstrom": {"S8": 2.373, "S40": 2.379, "S19": 2.392, "S18": 2.394, "S39": 2.404}, "iao_charge": 0.38, "iao_charge_in_the_clean_stack": 0.42}], "distances_across_the_defect_angstrom": {"W20–W17": 3.04, "W6–W17": 3.04, "W20–W6": 3.05}, "largest_move_of_a_host_atom_angstrom": {"within 5 Å": 0.15, "beyond": 0.09}, "localised_orbitals": [{"eV": 1.75, "spin": "both", "filling": 0.0, "share_on_the_near_atoms": 0.71, "largest_shares": {"W17": 0.21, "W20": 0.17, "W6": 0.16}}, {"eV": 1.78, "spin": "both", "filling": 0.0, "share_on_the_near_atoms": 0.73, "largest_shares": {"W6": 0.2, "W20": 0.19, "W17": 0.15}}], "included_correction_for_periodic_images_eV": 0.0}], "passivated_in_HSE06": [{"charge": "+2", "net_spin_moment_mu_B": 0, "atoms": [{"atom": "N199", "bonds_angstrom": {"W20": 1.98, "W17": 1.982, "W6": 1.986}, "bond_angles_degrees": [98.8, 98.9, 99.2], "iao_charge": -0.63}, {"atom": "H200", "bonds_angstrom": {"O160": 0.963}, "iao_charge": 0.36}], "new_bonds_angstrom": {"W6–N199": 1.99, "W17–N199": 1.98, "W20–N199": 1.98, "O160–H200": 0.96}, "largest_move_of_a_host_atom_angstrom": {"within 5 Å": 0.42, "beyond": 0.36}, "localised_orbitals": [{"eV": -0.01, "spin": "both", "filling": 0.0, "share_on_the_near_atoms": 0.42, "largest_shares": {"N199": 0.13, "W20": 0.06, "W6": 0.05, "W17": 0.05}}], "included_correction_for_periodic_images_eV": 0.16}, {"charge": "+1", "net_spin_moment_mu_B": 1, "atoms": [{"atom": "N199", "bonds_angstrom": {"W20": 2.003, "W17": 2.003, "W6": 2.005}, "bond_angles_degrees": [97.5, 97.6, 97.9], "iao_charge": -0.67}, {"atom": "H200", "bonds_angstrom": {"O160": 0.963}, "iao_charge": 0.36}], "new_bonds_angstrom": {"W6–N199": 2.01, "W17–N199": 2.0, "W20–N199": 2.0, "O160–H200": 0.96}, "largest_move_of_a_host_atom_angstrom": {"within 5 Å": 0.45, "beyond": 0.38}, "hirshfeld_spins": {"N199": 0.26, "W35": 0.06, "W23": 0.05, "W26": 0.05}, "hyperfine_couplings_MHz": [{"atom": "N199", "isotope": "N-14", "isotropic": 33.2, "principal_values": [17.8, 17.9, 63.8]}, {"atom": "W26", "isotope": "W-183", "isotropic": -9.1, "principal_values": [-13.0, -7.5, -6.7]}, {"atom": "W29", "isotope": "W-183", "isotropic": -8.9, "principal_values": [-12.7, -7.9, -6.1]}, {"atom": "W1", "isotope": "W-183", "isotropic": -8.4, "principal_values": [-12.2, -7.2, -5.8]}], "localised_orbitals": [{"eV": 0.56, "spin": "down", "filling": 0.0, "share_on_the_near_atoms": 0.48, "largest_shares": {"N199": 0.19, "W20": 0.05, "W6": 0.05, "W17": 0.04}}], "included_correction_for_periodic_images_eV": 0.05}, {"charge": "0", "net_spin_moment_mu_B": 0, "atoms": [{"atom": "N199", "bonds_angstrom": {"H200": 1.016, "W20": 2.09, "W6": 2.091, "W17": 2.092}, "bond_angles_degrees": [94.8, 95.0, 95.2, 120.1, 120.8, 124.0], "iao_charge": -0.77}, {"atom": "H200", "bonds_angstrom": {"N199": 1.016}, "iao_charge": 0.33}], "new_bonds_angstrom": {"W6–N199": 2.09, "W17–N199": 2.09, "W20–N199": 2.09, "N199–H200": 1.02}, "largest_move_of_a_host_atom_angstrom": {"within 5 Å": 0.34, "beyond": 0.3}, "included_correction_for_periodic_images_eV": 0.0, "near_atoms_angstrom": {"H200": [-0.02, 0.02, 0.51], "N199": [0.02, -0.02, -0.51], "W20": [0.03, 1.76, -1.61], "W6": [-1.51, -0.91, -1.61], "W17": [1.57, -0.91, -1.59], "S10": [-1.51, 2.68, -0.03], "S2": [-3.09, -0.04, -0.02], "O160": [-1.7, 0.45, 2.57], "S21": [1.59, 2.69, -0.04], "S27": [-1.53, -2.74, -0.04], "S18": [3.14, -0.02, -0.01], "S39": [1.59, -2.74, -0.02], "S8": [0.03, -0.03, -3.22], "O124": [0.96, -0.47, 3.62], "W9": [-3.13, 1.79, -1.56], "W32": [3.2, 1.8, -1.57], "W38": [0.03, -3.68, -1.58], "Hf69": [-1.12, -1.05, 3.7], "O183": [1.12, 2.33, 3.17]}}], "hydrogen's_vibrations_in_r²SCAN": {"charge": "0", "stretches_with_only_that_bond's_atoms_moving_per_cm": [{"bond": "N199–H200", "length_angstrom": 1.02, "with_H": {"harmonic": 3433, "anharmonic_fundamental": 3274}, "with_D": {"harmonic": 2509, "anharmonic_fundamental": 2424}}]}, "higher_forms_with_the_passivant": {"charge +2": {"HSE06": [{"eV_higher": 0.12, "net_spin_moment_mu_B": 0, "new_bonds_angstrom": {"W6–N199": 1.98, "W17–N199": 1.99, "W20–N199": 1.98, "O124–H200": 0.96}, "broken_bonds_angstrom": {"Hf69–O124": 3.26}}], "r²SCAN": [{"eV_higher": 0.13, "net_spin_moment_mu_B": 0, "new_bonds_angstrom": {"W6–N199": 1.99, "W17–N199": 2.0, "W20–N199": 1.99, "O124–H200": 0.97}, "broken_bonds_angstrom": {"Hf69–O124": 3.21}}]}, "charge +1": {"HSE06": [{"eV_higher": 0.18, "net_spin_moment_mu_B": 1, "new_bonds_angstrom": {"W6–N199": 2.0, "W17–N199": 2.01, "W20–N199": 2.01, "O124–H200": 0.96}, "broken_bonds_angstrom": {"Hf69–O124": 3.24}}], "r²SCAN": [{"eV_higher": 0.19, "net_spin_moment_mu_B": 1, "new_bonds_angstrom": {"W6–N199": 2.01, "W17–N199": 2.01, "W20–N199": 2.01, "O124–H200": 0.97}, "broken_bonds_angstrom": {"Hf69–O124": 3.19}}]}, "charge 0": {"r²SCAN": [{"eV_higher": 0.53, "net_spin_moment_mu_B": 0, "new_bonds_angstrom": {"W6–N199": 2.03, "W17–N199": 2.03, "W20–N199": 2.03, "O124–H200": 0.97}, "broken_bonds_angstrom": {"Hf69–O124": 3.19}}, {"eV_higher": 3.76, "net_spin_moment_mu_B": 0, "new_bonds_angstrom": {"W6–N199": 1.99, "W17–N199": 2.0, "W20–N199": 2.0, "Hf53–H200": 2.28, "H191–H200": 0.76}, "broken_bonds_angstrom": {"O155–H191": 2.79}}]}}, "run_times": ["r²SCAN relaxation in our DFT code, 15 runs (197 to 198 atoms): 143 to 522 s each on 16 vCPUs (AMD EPYC).", "search of the defect's forms with the learned potential PET-MAD, 4 runs (197 to 199 atoms): 118 to 348 s each on 16 vCPUs (AMD EPYC, Intel Xeon).", "r²SCAN single point with a search for lower states in our DFT code, 5 runs (197 to 198 atoms): 217 to 1,332 s each on 16 vCPUs (AMD EPYC, Intel Xeon).", "r²SCAN rough single points on the proposed forms in our DFT code, 9 runs (197 to 199 atoms): 56 to 392 s each on 16 vCPUs (AMD EPYC, AMD EPYC 9755, Intel Xeon 6975P-C, Intel Xeon Platinum 8259CL).", "relaxations with a learned potential, and not DFT, 18 runs (197 to 199 atoms): 5 to 15 s each on one shared H100.", "HSE06 relaxation in our DFT code (198 atoms): 1,190 s on 16 vCPUs (AMD EPYC).", "HSE06 single point with a search for lower states in our DFT code, 3 runs (197 to 198 atoms): 57 to 67 s each on one H200.", "HSE06 relaxation in our DFT code, 4 runs (197 atoms): 23 to 72 s each on one H200.", "HSE06 relaxation in our DFT code, 11 runs (197 to 199 atoms): 28 to 71 s each on one H100.", "HSE06 single point with a search for lower states in our DFT code, 4 runs (197 to 199 atoms): 58 to 87 s each on one H100.", "HISS single point with a search for lower states in our DFT code, 2 runs (197 atoms): 81 to 99 s each on one H200.", "HISS single point with a search for lower states in our DFT code, 5 runs (197 to 199 atoms): 75 to 162 s each on one H100.", "TASK single point with a search for lower states in our DFT code, 2 runs (197 atoms): 26 to 27 s each on one H200.", "TASK single point with a search for lower states in our DFT code (198 atoms): 602 s on 16 vCPUs (AMD EPYC).", "TASK single point with a search for lower states in our DFT code, 4 runs (197 to 199 atoms): 20 to 28 s each on one H100.", "r²SCAN relaxation in our DFT code, 43 runs (198 to 199 atoms): 14 to 50 s each on one H100.", "r²SCAN single point with a search for lower states in our DFT code, 5 runs (199 atoms): 16 to 35 s each on one H100.", "r²SCAN displacements of hydrogen in our DFT code (199 atoms): 342 s on 16 vCPUs (Intel Xeon)."]}